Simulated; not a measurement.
{"formula": "Zr10IrSb5", "space_group": "I422", "property": "plasma frequency and Fermi velocity", "method": {"name": "r²SCAN", "program": "The DFT code and BoltzTraP2 26.3.1", "known_error": "In our tests on 28 metals, its plasma frequencies missed the measured ones by 13% in the median and were mostly too high, most of all in the magnets Fe and FeSn, at 1.7 and 2.6 times the measured."}, "notes": ["BoltzTraP2 interpolated the bands from 430 irreducible k-points. The sums over the Fermi surface are at 300 K, without spin–orbit coupling. The plasma frequency is Drude's, unscreened. All electrons are taken to have one mean free path λ, which isn't calculated. Correlations that make electrons heavier are left out."], "values": {"plasma_frequency_eV": 2.01, "rms_fermi_velocity_1e5_m_per_s": 2.16, "resistivity_times_mean_free_path_1e-16_ohm_m2": 30.2, "lowest_plasma_frequency_eV": 1.31, "highest_plasma_frequency_eV": 2.95, "resistivity_times_mean_free_path_along_best_axis_1e-16_ohm_m2": 15.6, "resistivity_times_mean_free_path_along_worst_axis_1e-16_ohm_m2": 56.7}, "structure": {"cell": {"a": 11.157, "c": 5.596}, "sites": [["Zr", "4c", 0, 0.5, 0], ["Zr", "16k", 0.0766, 0.2158, 0.2458], ["Ir", "2a", 0, 0, 0], ["Sb", "2b", 0, 0, 0.5], ["Sb", "8j", 0.1632, 0.6632, 0.25]], "relaxed_in": "r²SCAN", "starting_structure": "a calculated one, made by putting other elements into a structure from the Materials Project or the Crystallography Open Database and relaxing it with the learned potential PET-OMat"}, "ground_state": {"method": "r²SCAN", "program": "dft", "energy_above_hull_meV_per_atom": 13, "magnetic_order": "none"}, "notes_on_the_results": {"notes": ["The plasma frequency is 1.31 eV in the ab plane and 2.95 along c, with a root mean square of 2.01. On their own k-mesh, these sums have 0.72 states per eV and atom at the Fermi level.", "The resistivity times λ is 56.7 × 10⁻¹⁶ Ω m² in the ab plane and 15.6 along c, with a harmonic mean of 30.2."]}, "run_times": {"this_property": ["r²SCAN single point with band energies, 7 runs (16 atoms, 160 k-points): from 16 s (bands at 42 k-points) to 87 s (bands at 320 k-points) on 16 vCPUs (AMD EPYC), summing to 6.7 min.", "BoltzTraP2, band interpolation and Boltzmann transport, 4 runs (16 atoms, 10 bands): from 3 s (42 irreducible k-points) to 4 s (430 irreducible k-points) on 4 vCPUs (Intel Xeon), summing to 13 s.", "Together these used 1.8 vCPU-hours."]}}